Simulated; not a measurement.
{"formula": "RbPuSiSe4", "space_group": "P-1", "property": "relaxed structure and formation energy", "method": {"name": "r²SCAN+rVV10", "program": "dft", "known_error": "On compounds of Pa to Cm in our tests, with or without rVV10, it missed over 50 measured formation enthalpies by 0.07 to 0.08 eV per atom and 147 volumes by 2.2% on average."}, "notes": ["A learned potential took the relaxation's first steps, and DFT finished it. No distortion of lower symmetry was looked for, except any that an order of spins or orbitals brings, so the crystal may be unstable against one.", "The values with spin–orbit coupling rest on a further run, with no atom moved and the spins started along c. All the others leave it out. With Pa to Cm we haven't tested the coupling's effect on the formation energy against measurement, and it can differ much between functionals and between programs.", "The hull is built from a list of measured and predicted phases of these elements, in the same method. Most of those were relaxed by a learned potential and then loosely by DFT, which in a few left the potential's cell as it was.", "In our tests the cohesive energies of Th to Cm missed by up to 1 eV per atom.", "The density takes Pu's mass number as 244.", "A label such as Se1 counts that element's sites, in the structure's order.", "Our list of phases has no other structure of this formula, so none was compared.", "A partly filled 5f shell has several states in r²SCAN, and a calculation can end in one that is up to 0.1 eV per atom above the lowest, with another gap and another ranking of the magnetic orders. An order of the 5f electrons can distort a crystal far more here than it really does: in our tests it strained a cubic one by 3.5%.", "The moments on plutonium are the spins alone, without the orbital moment, which opposes the spin and is usually as large or larger. The real moments on plutonium, and their order, may be quite different, or they may vanish. With five 5f electrons plutonium's real moment is about 1 μB at most, and with six it is zero, so a larger spin here doesn't mean a larger real moment.", "Plutonium has no stable isotope, so this crystal is radioactive.", "With spin–orbit coupling a gap in r²SCAN+rVV10 is usually too narrow, so it needn't be nearer the real one than the gap without.", "r²SCAN+rVV10 can choose the wrong magnetic order, or give one to a crystal that really has none."], "caution": "Some of these results are doubtful; see the notes after them.", "values": {"formation_energy_eV_per_atom": -1.337, "energy_above_hull_meV_per_atom": 0, "cohesive_energy_eV_per_atom": 4.22, "band_gap_eV": 0.77, "gap_is_direct": true, "least_direct_gap_eV": 0.77, "density_g_per_cm3": 5.49, "volume_Å3_per_atom": 29.08, "magnetic_order": "ferromagnetic", "kind_of_order_is_decided_in_this_method": false, "net_moment_μB_per_formula_unit": 5.0, "formation_energy_with_spin_orbit_eV_per_atom": -1.32, "band_gap_with_spin_orbit_eV": 0.61, "dimensions_of_bonding": 3, "is_polar": false, "nearest_neighbours_Å": {"Si–Se": 2.25, "Pu–Se": 2.95, "Rb–Se": 3.39}, "neighbours": {"Rb": "8 Se at 3.39 to 3.70 Å [1 more Se at 4.35 Å]", "Pu": "7 Se at 2.95 to 3.16 Å", "Si": "4 Se (1 at 2.25, 2 at 2.27 and 1 at 2.28 Å) [SiSe₄ tetrahedron, angles 102 to 114°]", "Se1": "1 Si at 2.25 Å, 1 Pu at 2.95 Å and 3 Rb (1 at 3.50, 1 at 3.65 and 1 at 3.70 Å)", "Se2": "1 Si at 2.28 Å, 2 Pu at 2.95 and 3.16 Å and 1 Rb at 3.39 Å", "Se3 and Se4": "1 Si at 2.27 Å, 2 Pu at 3.00 to 3.07 Å and 2 Rb at 3.54 to 3.59 Å"}, "shortest_distances_of_other_pairs_Å": {"Pu–Si": 3.56, "Rb–Si": 3.93}, "lowest_mixture_of_other_formulas": [{"formula": "Rb2Si2Se5", "space_group": "C2/c", "share_of_atoms": 0.643, "formation_energy_eV_per_atom": -0.971, "structure_is_from": "the Materials Project"}, {"formula": "Pu2Se3", "space_group": "Pnma", "share_of_atoms": 0.357, "formation_energy_eV_per_atom": -1.929, "structure_is_from": "the Materials Project"}], "energy_above_that_mixture_meV_per_atom": -24}, "structure": {"cell": {"a": 6.735, "b": 6.958, "c": 9.203, "alpha": 89.56, "beta": 71.43, "gamma": 84.86}, "sites": [["Rb", "2i", 0.2395, 0.2512, 0.0613], ["Pu", "2i", 0.2659, 0.2903, 0.5502], ["Si", "2i", 0.2861, 0.7492, 0.3219], ["Se", "2i", 0.0849, 0.767, 0.1679], ["Se", "2i", 0.0878, 0.7284, 0.5722], ["Se", "2i", 0.4766, 0.5155, 0.7303], ["Se", "2i", 0.4941, 0.9945, 0.2954]], "relaxed_in": "r²SCAN+rVV10", "before_relaxation": {"source": "a calculated one from the Alexandria database", "space_group": "P2_1/m", "cell": {"a": 6.763, "b": 6.952, "c": 9.505, "beta": 108.47}, "sites": [["Rb", "2e", 0.2428, 0.25, 0.4383], ["Pu", "2e", 0.2682, 0.25, 0.9482], ["Si", "2e", 0.7143, 0.25, 0.8288], ["Se", "2e", 0.9066, 0.25, 0.6713], ["Se", "2e", 0.9175, 0.25, 0.0713], ["Se", "4f", 0.4893, 0.5064, 0.7902]]}}, "notes_on_the_results": {"notes": ["The crystal's relaxation began in space group P2_1/m with 14 atoms in the primitive cell, and didn't keep that symmetry.", "Through its 7 Se, Pu shares edges with 3 Pu and 3 Si, and a corner with 1 Si. Through its 4 Se, Si shares edges with 3 Pu, and a corner with 1 Pu. That count leaves out Rb.", "The formation energy is relative to bcc Rb, distorted δ-Pu (not its usual form, antiferromagnetic in r²SCAN+rVV10, unlike the real metal), diamond Si and trigonal Se.", "The magnetic order is undecided, since an order that lay near or below parallel spins in rougher runs has no final run on this structure.", "The band gap is direct, at Γ. Both edges of the gap belong to the majority spin. The valence bands are as high at the zone-boundary point k = (0.5, 0, 0), to within 0.01 eV. r²SCAN puts the filled 5f levels of plutonium too high and the empty ones too low, so the real gap may be much wider than r²SCAN's. Here k is in the reciprocal axes of the conventional cell."]}, "run_times": {"relaxation_and_ground_state": ["The learned potential PET-OMat, first guess at the structure, which DFT may not use (14 atoms): 9 s on 4 vCPUs (Intel Xeon).", "r²SCAN+rVV10 single point (14 atoms, 24 k-points, spin-polarised): 2.8 min on 4 vCPUs (Intel Xeon).", "r²SCAN+rVV10 single point, 24 runs (spin-polarised): from 27 s (14 atoms, 60 k-points, light settings) to 19 min (28 atoms, 60 k-points) on 16 vCPUs (Intel Xeon), summing to 77 min.", "r²SCAN+rVV10 relaxation, 2 runs (spin-polarised): 2.9 min (14 atoms, 54 k-points, 7 steps) and 17 min (28 atoms, 36 k-points, 12 steps) on 16 vCPUs.", "r²SCAN+rVV10 single point with band energies, 3 runs (14 atoms, spin-polarised): from 85 s (32 k-points, bands at 17 k-points) to 4.1 min (112 k-points, bands at 60 k-points) on 16 vCPUs (Intel Xeon), summing to 9.1 min.", "r²SCAN+rVV10+SOC single point with band energies, 2 runs (14 atoms, 32 k-points): 7.7 min (bands at 17 k-points) and 35 min (with a search for the band edges over many further k-points) on 16 vCPUs (Intel Xeon).", "Together these used 40 vCPU-hours."]}}